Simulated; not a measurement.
{"formula": "K2Ti4O9", "space_group": "C2/m", "property": "spin–orbit splittings at the band edges", "method": {"name": "r²SCAN with spin–orbit coupling", "program": "dft", "known_error": "In our tests on 11 semiconductors with no atom heavier than tellurium, r²SCAN's split-off energies were typically 5% under the measured ones (in Carrier and Wei, arXiv:cond-mat/0403409), while its gaps are usually too narrow, and its spin splittings have had only one test against measurement (Sakano et al., arXiv:1205.3005)."}, "notes": ["The bands, and so the gap, were made self-consistent with spin–orbit coupling, with no atom moved.", "The crystal has an inversion, which with time reversal keeps every level twofold, so no band's spins are split.", "Coordinates of k are in the reciprocal axes of the conventional cell.", "The remaining notes are on the crystal's structure and ground state.", "In a wide-gap oxide of Ti, V, Nb, Ta, Mo or W, the gap in r²SCAN is typically 0 to 15% below the measured edge of absorption, by our tests."], "structure": {"cell": {"a": 18.35, "b": 3.772, "c": 12.035, "beta": 106.77}, "sites": [["K", "4i", 0.0227, 0, 0.329], ["K", "4i", 0.0834, 0, 0.0826], ["Ti", "4i", 0.2537, 0, 0.834], ["Ti", "4i", 0.2971, 0, 0.6042], ["Ti", "4i", 0.3395, 0, 0.3767], ["Ti", "4i", 0.3788, 0, 0.1389], ["O", "4i", 0.1499, 0, 0.8562], ["O", "4i", 0.1913, 0, 0.6407], ["O", "4i", 0.23, 0, 0.4215], ["O", "4i", 0.2681, 0, 0.2007], ["O", "4i", 0.3175, 0, 0.9734], ["O", "4i", 0.3384, 0, 0.7579], ["O", "4i", 0.3783, 0, 0.5395], ["O", "4i", 0.417, 0, 0.318], ["O", "4i", 0.4678, 0, 0.12]], "relaxed_in": "r²SCAN", "starting_structure": "a calculated one from the Materials Project"}, "values": {"r²SCAN_gap_without_the_coupling_eV": 3.57, "r²SCAN_gap_with_the_coupling_eV": 3.57, "valence_top_at": "near k = (0.94, 0.44, 0.03)", "conduction_bottom_at": "zone-boundary point k = (1, 0, 0)", "valence_spin_splitting_meV": 0, "valence_spin_splitting_coefficient_α_eV_Å": 0, "conduction_spin_splitting_meV": 0, "conduction_spin_splitting_coefficient_α_eV_Å": 0}, "measured": ["Measured: band gap 3.54 eV (optical absorption edge)."], "ground_state": {"method": "r²SCAN", "program": "dft", "energy_above_hull_meV_per_atom": 0, "magnetic_order": "none"}, "notes_on_the_results": {"notes": ["Without the coupling, neither edge is a threefold level that lies clear of the other bands, so no split-off energy is given."]}, "run_times": {"this_property": ["r²SCAN+SOC single point with band energies (30 atoms, 36 k-points, with a search for the band edges over many further k-points): 35 s on 16 vCPUs (AMD EPYC)."]}}